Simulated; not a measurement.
{"formula": "CsFe4HC13O13", "space_group": "Cc", "property": "spin–orbit splittings at the band edges", "method": {"name": "r²SCAN with spin–orbit coupling", "program": "dft", "known_error": "In our tests on 11 semiconductors with no atom heavier than tellurium, r²SCAN's split-off energies were typically 5% under the measured ones (in Carrier and Wei, arXiv:cond-mat/0403409), while its gaps are usually too narrow, and its spin splittings have had only one test against measurement (Sakano et al., arXiv:1205.3005)."}, "notes": ["The bands, and so the gap, were made self-consistent with spin–orbit coupling, with no atom moved.", "Coordinates of k are in the reciprocal axes of the conventional cell.", "The remaining notes are on the crystal's structure and ground state.", "The gap in r²SCAN+rVV10 is typically 20 to 30% too narrow, by our tests."], "caution": "The crystal's structure or ground state is in some doubt; see the notes after the results.", "structure": {"cell": {"a": 9.373, "b": 13.875, "c": 14.816, "beta": 92.89}, "sites": [["Cs", "4a", 0.0005, 0.0473, 0.0022], ["Fe", "4a", 0.0158, 0.3293, 0.6935], ["Fe", "4a", 0.2092, 0.2874, 0.8182], ["Fe", "4a", 0.3033, 0.2523, 0.2715], ["Fe", "4a", 0.4702, 0.1267, 0.3599], ["H", "4a", 0.4915, 0.0762, 0.2612], ["C", "4a", 0.0051, 0.2303, 0.6209], ["C", "4a", 0.0246, 0.2398, 0.8047], ["C", "4a", 0.105, 0.4504, 0.9034], ["C", "4a", 0.1895, 0.3666, 0.6713], ["C", "4a", 0.1792, 0.2709, 0.356], ["C", "4a", 0.2141, 0.1556, 0.2205], ["C", "4a", 0.2357, 0.2398, 0.926], ["C", "4a", 0.2321, 0.3361, 0.1908], ["C", "4a", 0.3037, 0.1965, 0.7643], ["C", "4a", 0.3316, 0.0429, 0.3652], ["C", "4a", 0.348, 0.3755, 0.8243], ["C", "4a", 0.4369, 0.0862, 0.1178], ["C", "4a", 0.432, 0.1848, 0.4611], ["O", "4a", 0.0023, 0.1653, 0.5724], ["O", "4a", 0.0916, 0.2799, 0.4069], ["O", "4a", 0.1469, 0.0944, 0.1869], ["O", "4a", 0.1806, 0.493, 0.4374], ["O", "4a", 0.1833, 0.3892, 0.1385], ["O", "4a", 0.2436, 0.014, 0.8723], ["O", "4a", 0.2458, 0.2079, 0.9979], ["O", "4a", 0.2869, 0.3962, 0.6343], ["O", "4a", 0.3674, 0.1378, 0.7295], ["O", "4a", 0.3909, 0.0291, 0.0683], ["O", "4a", 0.4073, 0.2228, 0.5276], ["O", "4a", 0.444, 0.4272, 0.8308], ["O", "4a", 0.4617, 0.3384, 0.3179]], "relaxed_in": "r²SCAN+rVV10", "starting_structure": "a measured one from the Crystallography Open Database"}, "values": {"r²SCAN_gap_without_the_coupling_eV": 1.75, "r²SCAN_gap_with_the_coupling_eV": 1.75, "valence_top_at": "near k = (0, 0, 0.17)", "conduction_bottom_at": "near k = (0.08, 0.58, 0)", "valence_spin_splitting_meV": 2, "valence_spin_splitting_coefficient_α_eV_Å": "under 0.05", "conduction_spin_splitting_meV": 1, "conduction_spin_splitting_coefficient_α_eV_Å": "under 0.05"}, "ground_state": {"method": "r²SCAN+rVV10", "program": "dft", "energy_above_hull_meV_per_atom": 389, "magnetic_order": "none"}, "notes_on_the_results": {"notes": ["Without the coupling, neither edge is a threefold level that lies clear of the other bands, so no split-off energy is given.", "Spins at the valence edge: the band's two branches lie 1.7 meV apart. The edge lies 0.071 Å⁻¹ from Γ, where time reversal makes them meet, and under 1 meV higher than the band there. Near Γ they have no splitting that is linear in k, or one with a coefficient under 0.05 eV Å. The fit gives about 0.013, which is too small to be resolved here.", "Spins at the conduction edge: the band's two branches lie within 1 meV of each other. Near the zone-boundary point k = (0, 1, 0) they have no splitting that is linear in k, or one with a coefficient under 0.05 eV Å.", "The remaining notes are on the crystal's structure and ground state.", "Its volume ends 6% smaller than in the measured structure from which it began."]}, "run_times": {"this_property": ["r²SCAN single point, 2 runs (64 atoms): 10 s (12 k-points) and 38 s (48 k-points) on 16 vCPUs (AMD EPYC).", "r²SCAN single point with band energies, 2 runs (64 atoms, 12 k-points): 30 s (bands at 36 k-points) and 47 s (bands at 39 k-points) on 16 vCPUs (AMD EPYC).", "r²SCAN+SOC single point with band energies (64 atoms, 12 k-points, with a search for the band edges over many further k-points): 6.1 min on 16 vCPUs (AMD EPYC).", "Together these used 2.2 vCPU-hours."]}}